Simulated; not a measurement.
{"formula": "La6N3S4Cl", "space_group": "Pnma", "property": "refractive index and optical absorption", "method": {"name": "r²SCAN by independent particles, moved to HSE06's gap, without excitons, local fields, phonons or spin–orbit coupling", "program": "dft", "known_error": "In our tests on 54 crystals with direct gaps over 1.2 eV, it missed the refractive index measured below the gap by 3% on average, while Abbe numbers were about a quarter too high, and absorption near the edge was often only half the measured."}, "notes": ["r²SCAN misplaces the f levels of La, so the transitions from or to them are unreliable.", "The onsets share the error of HSE06's gap. In our tests on 150 semiconductors to which it gave 1 to 4 eV, HSE06 missed the measured gap by 0.3 eV on average, and was up to about 1 eV too narrow in ionic ones.", "The remaining notes are on the crystal's structure and ground state.", "The gap in r²SCAN is typically 20 to 30% too narrow, by our tests."], "structure": {"cell": {"a": 11.902, "b": 4.117, "c": 27.238}, "sites": [["La", "4c", 0.0533, 0.25, 0.1905], ["La", "4c", 0.057, 0.25, 0.9257], ["La", "4c", 0.0909, 0.25, 0.4595], ["La", "4c", 0.1173, 0.25, 0.7055], ["La", "4c", 0.2609, 0.25, 0.3299], ["La", "4c", 0.2671, 0.25, 0.0648], ["N", "4c", 0.3868, 0.25, 0.2608], ["N", "4c", 0.4032, 0.25, 0.0108], ["N", "4c", 0.4361, 0.25, 0.3746], ["S", "4c", 0.2857, 0.25, 0.8961], ["S", "4c", 0.3204, 0.25, 0.6391], ["S", "4c", 0.3531, 0.25, 0.5051], ["S", "4c", 0.4557, 0.25, 0.1359], ["Cl", "4c", 0.367, 0.25, 0.7663]], "relaxed_in": "r²SCAN", "starting_structure": "a calculated one from the Materials Project"}, "values": {"refractive_index_at_long_wavelengths": 2.44, "electronic_permittivity": 5.96, "refractive_index_at_589_nm": 2.63, "refractive_index_at_589_nm_by_polarisation": {"along a": 2.62, "along b": 2.6, "along c": 2.66}, "birefringence_at_long_wavelengths": 0.061, "birefringence_at_589_nm": 0.054, "abbe_number": null, "onset_of_direct_absorption_at_1_per_μm_eV": 2.41, "onset_above_band_gap_eV": 0.35, "onset_of_direct_absorption_at_10_per_μm_eV": 3.39, "direct_absorption_at_589_nm_per_μm": 0, "efficiency_of_an_ideal_solar_cell_0.5_μm_thick_by_direct_absorption_percent": 13.8}, "ground_state": {"method": "r²SCAN", "program": "dft", "energy_above_hull_meV_per_atom": 62, "magnetic_order": "none"}, "notes_on_the_results": {"notes": ["Every transition is moved up by 0.57 eV, which makes the least direct gap 2.13 eV, as in HSE06. The band gap in HSE06 is 2.06 eV, and without phonons nothing is absorbed between the two.", "The transition across r²SCAN's least direct gap, at Γ, is forbidden or nearly so: its Kane energy 2|p|²/m is under 0.01 eV. The first transition at that point whose mean Kane energy is 1 eV or more lies 1.33 eV higher.", "Some polarisation reaches 1 per μm at 2.40 eV, and at 2.50 eV all of them do, a spread of 0.10 eV. By axis, it is first reached at 2.40 eV along a, 2.40 eV along b and 2.50 eV along c.", "Up to 9 eV, the mean ε₂, smoothed by 0.1 eV, has a peak of 7.6 at 5.1 eV.", "The mean index rises by 0.1286 from 656 to 486 nm, for an Abbe number of 12.7, which doesn't count, since the crystal absorbs at or near those wavelengths.", "Sunlight (AM1.5G) offers 13.4 mA/cm² above the band gap of 2.06 eV, of which a film 500 nm thick on a mirror, with no reflection at its front, absorbs 8.6 by direct transitions. With only the radiative loss of a perfect absorber with that gap, a film's efficiency would be 13.8%.", "The remaining notes are on the crystal's structure and ground state.", "The crystal lies 62 meV per atom above another structure of this formula, one built by analogy with a form of La₆N₃S₄Br, in space group Pnma too but with its atoms arranged differently."]}, "run_times": {"this_property": ["HSE06 single point with band energies (56 atoms, 6 k-points, bands at 7 k-points): 1.7 min on 32 vCPUs (Intel Xeon).", "r²SCAN single point with independent-particle optics (56 atoms, 21 k-points, 756 bands, k·p interpolation between the k-points): 4.4 min on 16 vCPUs (Intel Xeon).", "r²SCAN single point with independent-particle optics (56 atoms, 21 k-points, 1 k-point for the optics, 382 empty bands): 66 s on 16 vCPUs (AMD EPYC).", "Together these used 2.4 vCPU-hours."]}}